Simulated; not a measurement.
{"formula": "La4SiTeSe2", "space_group": "P2/m", "property": "optical response and colour of a metal", "method": {"name": "r²SCAN+rVV10", "program": "dft", "known_error": "In our tests on 21 metals, its reflectance near 633 nm missed the measured one by 4 percentage points in the median, but by 19 to 28 in copper, TiN and AuAl₂, and in an earlier test by 38 in VN."}, "notes": ["The spectrum is that of independent particles, without local fields or spin–orbit coupling. The free electrons' damping isn't calculated, but taken as 0.1 eV. The transitions between bands are smeared by 0.1 eV, and their lifetimes, which would smooth peaks and dips, are left out.", "A reflectance is a flat surface's at normal incidence, and the colour is that of its mirror reflection in daylight. They and ε are means over polarisations. The film is free-standing and has that mean ε, and the sunlight is AM1.5G. The sphere is far smaller than the wavelength, and a value for a range is a mean over photon energy.", "r²SCAN+rVV10 misplaces the f levels of La, so the transitions from or to them are unreliable.", "The lowest plasmon is taken as the first energy at which ε₁ rises through zero with an ε₂ under 2, or under 5 if that zero is sharp. The strongest peak of energy loss can lie far higher. Over 8 eV ε₁ often grazes zero, so the plasmon can be many eV wide, and another zero could have counted. Its energy hasn't been tested against measurement."], "structure": {"cell": {"a": 7.571, "b": 4.389, "c": 7.712, "beta": 109.33}, "sites": [["La", "2m", 0.256, 0, 0.7691], ["La", "2n", 0.2462, 0.5, 0.2351], ["Si", "1a", 0, 0, 0], ["Te", "1f", 0, 0.5, 0.5], ["Se", "1e", 0.5, 0.5, 0], ["Se", "1g", 0.5, 0, 0.5]], "relaxed_in": "r²SCAN+rVV10", "starting_structure": "a calculated one from the Alexandria database"}, "values": {"unscreened_plasma_energy_of_free_electrons_eV": 3.5, "least_unscreened_plasma_energy_over_polarisations_eV": 3.13, "polarisation_of_plasmon_and_onset": "in the direction in which the crystal conducts best", "lowest_plasmon_eV": 11.22, "interband_onset_eV": null, "reflectance_percent": {"450 nm": 27, "550 nm": 25, "633 nm": 27, "650 nm": 28}, "permittivity_at_633_nm": {"ε1": 3.2, "ε2": 6.0}, "interband_ε2": {"0.5 eV": 14, "0.75 eV": 6.2, "1 eV": 3.7, "1.25 eV": 3.9, "1.5 eV": 6.1, "2 eV": 5.6, "3 eV": 5.4, "5 eV": 8.6}, "colour_CIELAB": {"L*": 58, "a*": 1, "b*": -1, "C*": 2}, "sunlight_absorbed_by_an_opaque_piece_percent": 63, "daylight_through_a_10_nm_film_percent": 57, "width_of_hyperbolic_range_eV": 0.0, "absorption_of_a_small_sphere_in_water_um2_per_um3": {"400 to 700 nm": 16, "700 to 1350 nm": 15}, "mean_interband_ε2_from_800_to_2500_nm": 5.9}, "ground_state": {"method": "r²SCAN+rVV10", "program": "dft", "energy_above_hull_meV_per_atom": 28, "magnetic_order": "none"}, "notes_on_the_results": {"notes": ["The free electrons' plasma energy is 3.50 eV (3.8 along a, 3.6 along b and 3.1 perpendicular to the ab plane). The plasmon is given for light polarised in the direction in which the crystal conducts best. That polarisation's ε₁ first rises through zero at 1.23 eV, but with an ε₂ of 3.3 that is too damped to count as a plasmon. With such a loss a zero counts only if its width is under a fifth of its energy, and this one's width is 0.29 eV, which depends on the assumed damping. The lowest zero that is sharp, or has little loss, is the plasmon at 11.22 eV.", "Up to 8 eV, the mean ε₂ of the transitions between bands has local peaks of 6.6 at 1.7 eV and 8.6 at 5.1 eV. For light polarised in the direction in which the crystal conducts best, the ε₂ of the transitions between bands is already over 1 at 0.3 eV, the lowest energy that is looked at, so no onset is given. A clear window, in which it stays under 1 just above the plasmon, is looked for only where the plasmon lies under 5 eV.", "At 633 nm, depending on the polarisation, the reflectance runs from 25 to 29%, a contrast of 3 points by the unrounded values.", "Between 0.5 and 5 eV, a small sphere of it in water absorbs with its most prominent peak at 1.11 eV, where its cross-section for each volume is 30 μm² per μm³ and ε is −3.4 + 2.7i for the polarisation that absorbs most. By 5 eV that cross-section has risen further, to 38. The sphere's plasmon needs ε₁ near −3.5 and a small ε₂.", "From 6.31 eV to 6.56 eV, ε₁ is negative for one polarisation and positive for another, and that is the widest of several such stretches. But to count as hyperbolic it has to be larger in size than ε₂ in both, and no such range is 0.05 eV wide. Within that stretch it comes nearest at 6.50 eV, where ε is −0.49 + 7.0i along b and 0.60 + 8.3i nearly perpendicular to the ab plane."]}, "run_times": {"this_property": ["r²SCAN+rVV10 single point with independent-particle optics (8 atoms, 250 k-points, 163 bands, k·p interpolation between the k-points): 59 s on 16 vCPUs (AMD EPYC)."]}}